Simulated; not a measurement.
{"formula": "GaZrSe", "space_group": "I4/mmm", "property": "optical response and colour of a metal", "method": {"name": "r²SCAN", "program": "dft", "known_error": "In our tests on 21 metals, its reflectance near 633 nm missed the measured one by 4 percentage points in the median, but by 19 to 28 in copper, TiN and AuAl₂, and in an earlier test by 38 in VN."}, "notes": ["The spectrum is that of independent particles, without local fields or spin–orbit coupling. The free electrons' damping isn't calculated, but taken as 0.1 eV. The transitions between bands are smeared by 0.1 eV, and their lifetimes, which would smooth peaks and dips, are left out.", "A reflectance is a flat surface's at normal incidence, and the colour is that of its mirror reflection in daylight. They and ε are means over polarisations. The film is free-standing and has that mean ε, and the sunlight is AM1.5G. The sphere is far smaller than the wavelength, and a value for a range is a mean over photon energy. The dip is the lowest clear local minimum from 390 to 750 nm, and its place is only rough.", "The lowest plasmon is taken as the first energy at which ε₁ rises through zero with an ε₂ under 2, or under 5 if that zero is sharp. The strongest peak of energy loss can lie far higher. Over 8 eV ε₁ often grazes zero, so the plasmon can be many eV wide, and another zero could have counted. Its energy hasn't been tested against measurement."], "caution": "The crystal's structure or ground state is in some doubt; see the notes after the results.", "values": {"unscreened_plasma_energy_of_free_electrons_eV": 4.52, "least_unscreened_plasma_energy_over_polarisations_eV": 2.39, "polarisation_of_plasmon_and_onset": "across c", "lowest_plasmon_eV": 18.59, "interband_onset_eV": null, "reflectance_percent": {"450 nm": 41, "550 nm": 42, "633 nm": 46, "650 nm": 47}, "permittivity_at_633_nm": {"ε1": 6.8, "ε2": 15}, "dip_in_reflectance": {"wavelength_nm": 440, "reflectance_percent": 41}, "interband_ε2": {"0.5 eV": 17, "0.75 eV": 10, "1 eV": 6.4, "1.25 eV": 5.0, "1.5 eV": 13, "2 eV": 14, "3 eV": 14, "5 eV": 11}, "colour_CIELAB": {"L*": 72, "a*": 1, "b*": 2, "C*": 3}, "sunlight_absorbed_by_an_opaque_piece_percent": 52, "daylight_through_a_10_nm_film_percent": 31, "width_of_hyperbolic_range_eV": 0.32, "absorption_of_a_small_sphere_in_water_um2_per_um3": {"400 to 700 nm": 13, "700 to 1350 nm": 7.0}, "mean_interband_ε2_from_800_to_2500_nm": 9.1}, "structure": {"cell": {"a": 3.705, "c": 16.812}, "sites": [["Ga", "4c", 0, 0.5, 0], ["Zr", "4e", 0, 0, 0.1344], ["Se", "4e", 0, 0, 0.3093]], "relaxed_in": "r²SCAN", "starting_structure": "a calculated one from the Alexandria database"}, "ground_state": {"method": "r²SCAN", "program": "dft", "energy_above_hull_meV_per_atom": 48, "magnetic_order": "none"}, "notes_on_the_results": {"notes": ["The free electrons' plasma energy is 4.52 eV (5.3 across c and 2.4 along c). The plasmon is given for light polarised across c, where the crystal conducts best. That polarisation's ε₁ first rises through zero at 1.25 eV, but with an ε₂ of 5.5 that is too damped to count as a plasmon. The lowest zero that is sharp, or has little loss, is the plasmon at 18.59 eV.", "Up to 8 eV, the mean ε₂ of the transitions between bands has local peaks of 18 at 4.1 eV and 8.4 at 6.8 eV. For light polarised across c, the ε₂ of the transitions between bands is already over 1 at 0.3 eV, the lowest energy that is looked at, so no onset is given. A clear window, in which it stays under 1 just above the plasmon, is looked for only where the plasmon lies under 5 eV.", "Between 0.5 and 5 eV, a small sphere of it in water absorbs with its most prominent peak at 1.20 eV, where its cross-section for each volume is 16 μm² per μm³ and ε is −2.9 + 5.6i for the polarisation that absorbs most. By 5 eV that cross-section has risen further, to 47. The sphere's plasmon needs ε₁ near −3.5 and a small ε₂.", "From 0.82 eV to 1.14 eV the crystal is hyperbolic: ε₁ is negative for one polarisation and positive for another, and in both larger in size than ε₂. The loss matters least at 1.04 eV, where ε is −12 + 7.7i across c and 13 + 8.3i along c. Its lower end is set by the positive ε₁, and just beyond it ε is 9.7 + 9.8i along c. Its upper end is set by the negative ε₁, and just beyond it ε is −5.8 + 6.1i across c.", "The remaining notes are on the crystal's structure and ground state.", "Another structure of this formula, one from Alexandria in space group P4/nmm, lies 15 meV per atom below the crystal."]}, "run_times": {"this_property": ["r²SCAN single point with independent-particle optics (6 atoms, 576 k-points, 86 bands, k·p interpolation between the k-points): 1.9 min on 4 vCPUs (Intel Xeon)."]}}